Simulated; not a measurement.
{"formula": "Ca4PrO(BO3)3", "space_group": "Cm", "property": "relaxed structure and ground state", "method": {"name": "r²SCANh", "program": "our DFT code", "in_general": "The crystal is relaxed with density functional theory in our DFT code, a plane-wave PAW code, using r²SCANh, a hybrid of r²SCAN with a tenth of exact exchange, with spin. DFT starts from a learned potential's guess (PET-MAD or PET-OMat) where that lies near the starting structure, and from the starting structure too where the guess goes far. A few collinear magnetic orders are tried wherever a moment survives, and the relaxation keeps the starting symmetry unless such an order lowers it. All this is at 0 K, for perfectly ordered crystals, without zero-point energy, spin–orbit coupling, a Hubbard U or long-range dispersion forces. Here r²SCAN relaxes each crystal first and searches its magnetic orders. r²SCANh then relaxes it again on a coarser k-mesh, and its energy is corrected to the usual mesh by the change that r²SCAN shows between the two. That leaves an error of about 2 meV per atom in an insulator, and up to 20 in a metal. Where both functionals give a crystal no moments and a gap of over 0.15 eV, and r²SCAN shows that the coarser mesh displaces its structure, that is corrected in the same way.", "caveats": ["Holding 4f in the core can leave false steps in formation energy against La and Lu, which keep it in the valence. We haven't measured them in r²SCANh. A frozen 4f shell overstates the lanthanides' contraction. In our r²SCAN tests against measured cells, insulators' volumes were typically 2% too large with Pr or Nd and 1 to 2% too small with Dy to Tm, against 0.5% too large with Y, La or Lu.", "Pr's filled 4f level can really lie above the anions' bands, and narrow the gap greatly. Pr₂O₃'s measured optical gap is 3.9 eV (quoted by Boust et al., arXiv:2110.00400), while in our test HSE06 gave 5.3 with that shell frozen.", "Our PAW files hold the 4f electrons of Pr in the core, as those of a trivalent ion, so its 4f moments and levels are left out unless a method treats that shell by name."]}, "notes": ["Pr is calculated as trivalent, with its 4f electrons held in the core, so their moment and levels are left out. Its PAW file is pslibrary's, regenerated by Quantum ESPRESSO 7.5's atomic code with an added f projector that was set by agreement with VASP."], "values": {"volume_Å3_per_atom": 12.78, "density_g_per_cm3": 3.56, "formation_energy_eV_per_atom": -3.215, "band_gap_eV": 5.86, "least_direct_gap_eV": 5.86, "magnetic_order_without_4f_moments": "none"}, "structure": {"cell": {"a": 8.127, "b": 15.98, "c": 3.613, "beta": 101.44}, "sites": [["Ca", "4b", 0, 0.1138, 0], ["Ca", "4b", 0.1276, 0.3184, 0.3359], ["Pr", "2a", 0.3551, 0, 0.6669], ["B", "2a", 0.7398, 0, 0.3754], ["B", "4b", 0.3122, 0.1953, 0.7571], ["O", "2a", 0.1747, 0, 0.0846], ["O", "2a", 0.5672, 0, 0.2774], ["O", "4b", 0.1588, 0.8308, 0.5585], ["O", "4b", 0.3249, 0.4252, 0.424], ["O", "4b", 0.3237, 0.2699, 0.9468], ["O", "4b", 0.4535, 0.1468, 0.7603]], "relaxed_in": "r²SCANh", "starting_structure": "a measured one from the Crystallography Open Database", "before_relaxation": {"space_group": "Cm", "cell": {"a": 8.177, "b": 16.157, "c": 3.629, "beta": 101.4}, "sites": [["Ca", "4b", 0, 0.1137, 0], ["Ca", "4b", 0.1243, 0.3187, 0.3302], ["Pr", "2a", 0.3552, 0, 0.6677], ["B", "2a", 0.7386, 0, 0.3763], ["B", "4b", 0.3105, 0.1943, 0.755], ["O", "2a", 0.1802, 0, 0.0821], ["O", "2a", 0.5646, 0, 0.2779], ["O", "4b", 0.1572, 0.8301, 0.5591], ["O", "4b", 0.3236, 0.4261, 0.4243], ["O", "4b", 0.3249, 0.2696, 0.948], ["O", "4b", 0.4513, 0.1459, 0.7547]]}}, "measured": ["Measured at an unlisted temperature: a = 8.177 Å, b = 16.157 Å, c = 3.629 Å and β = 101.40° (Yu et al., CrystEngComm, 2013; COD 7209847). The relaxed volume is 2.1% smaller. In the measured cell, the relaxed fractional coordinates put every atom within 0.06 Å of its measured place."], "notes_on_the_results": {"notes": ["Relaxed Ca₄PrO(BO₃)₃: space group Cm, 18 atoms in the primitive cell, 12.78 Å³ per atom, 3.56 g/cm³", "Neighbours: Ca1 has 6 O at 2.29 to 2.41 Å [CaO₆ octahedron, angles 80 to 100°]. Ca2 has 8 O (6 at 2.32 to 2.57 and 2 at 2.94 to 2.95 Å). Pr has 6 O at 2.30 to 2.52 Å [PrO₆ octahedron, angles 75 to 105°; 2 more O at 3.12 Å]. B1 and B2 have 3 O at 1.37 to 1.38 Å. O1 has 2 Ca at 2.29 Å and 2 Pr at 2.30 and 2.31 Å. O2 has 1 B at 1.38 Å, 2 Pr at 2.43 and 2.52 Å and 2 Ca at 2.94 Å. O3 and O4 have 1 B at 1.37 Å and 3 Ca at 2.32 to 2.51 Å. O5 has 1 B at 1.37 Å and 4 Ca (3 at 2.33 to 2.57 and 1 at 2.95 Å). O6 has 1 B at 1.38 Å, 2 Ca at 2.34 and 2.35 Å and 1 Pr at 2.48 Å. The shortest Ca–B distance is 2.74 Å, Ca–Ca 3.57 Å, Pr–Pr 3.61 Å and Ca–Pr 3.80 Å.", "Formation energy: −3.215 eV per atom, from fcc Ca (space group Fm-3m), double hcp Pr (space group P6_3/mmc), α-rhombohedral B (space group R-3m) and O₂ molecules.", "Holding 4f in the core can leave false steps in formation energy against La and Lu, which keep it in the valence. We haven't measured them in r²SCANh. A frozen 4f shell overstates the lanthanides' contraction. In our r²SCAN tests against measured cells, insulators' volumes were typically 2% too large with Pr or Nd and 1 to 2% too small with Dy to Tm, against 0.5% too large with Y, La or Lu. Pr's filled 4f level can really lie above the anions' bands, and narrow the gap greatly. Pr₂O₃'s measured optical gap is 3.9 eV (quoted by Boust et al., arXiv:2110.00400), while in our test HSE06 gave 5.3 with that shell frozen.", "Magnetism: no moments. Pr's 4f moment is left out, since its 4f electrons are held in the core.", "r²SCAN had relaxed the crystal to 12.83 Å³ per atom.", "Band gap (r²SCANh): 5.86 eV, direct, at Γ. On this structure r²SCAN's gap is 5.00 eV, and direct."]}, "run_times": {"this_calculation": ["The learned potential PET-OMat, first guess at the structure, which DFT may not use (18 atoms): 13 s on 4 vCPUs (AMD EPYC).", "Our DFT code, r²SCAN single point, 2 runs (18 atoms): 6 s (15 k-points) and 22 s (48 k-points, spin-polarised) on 4 vCPUs (AMD EPYC).", "Our DFT code, r²SCAN single point, 2 runs (18 atoms, 192 k-points): 9 to 12 s each on 16 vCPUs (AMD EPYC).", "Our DFT code, r²SCAN relaxation (18 atoms, 48 k-points, 6 steps): 11 s on 16 vCPUs (AMD EPYC).", "Our DFT code, r²SCANh relaxation (18 atoms, 15 k-points, 5 steps): 2.2 min on 16 vCPUs (AMD EPYC).", "Our DFT code, r²SCAN single point with band energies (18 atoms, 48 k-points, bands at 94 k-points): 13 s on 16 vCPUs (AMD EPYC).", "Our DFT code, r²SCAN single point with band energies, 2 runs (18 atoms, 48 k-points): 23 s (bands at 15 k-points) and 29 s (bands at 21 k-points) on 4 vCPUs (AMD EPYC).", "Our DFT code, r²SCANh single point with band energies (18 atoms, 24 k-points, bands at 1 k-point): 51 s on 16 vCPUs (Intel Xeon).", "Together these used 66 vCPU-minutes."]}}